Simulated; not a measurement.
{"formula": "CsGaTe2", "space_group": "C2/c", "property": "effective masses", "method": {"name": "r²SCAN+rVV10 without spin–orbit coupling or phonons, as the bare bands' conductivity masses, averaged over each edge's carriers at 300 K", "program": "The DFT code and BoltzTraP2 26.3.1", "known_error": "In our tests against HSE06 with spin–orbit coupling, r²SCAN's mean masses were 8% off for the electrons of 12 semiconductors and 13% off for the holes of nine, which were mostly too light."}, "notes": ["A carrier's mass is the harmonic mean over directions.", "The distance to the next band is the least at one k-point, among the states within 0.1 eV of the edge.", "Spin–orbit coupling on its heavy atoms can change the masses markedly.", "Values are capped at 50 mₑ. A heavier mass is only rough, and the interpolation's noise can make it far too light.", "Coordinates of k are in the reciprocal axes of the conventional cell.", "The remaining notes are on the crystal's structure and ground state.", "The gap in r²SCAN+rVV10 is typically 20 to 30% too narrow, by our tests.", "With spin–orbit coupling a gap in r²SCAN+rVV10 is usually too narrow, so it needn't be nearer the real one than the gap without."], "caution": "Some of these results are doubtful; see the notes after them.", "values": {"electron_mass_mₑ": 0.46, "electron_masses_by_direction_mₑ": {"at 4° from a": 0.32, "along b": 0.33, "at 4° from the normal to the ab plane": 2.6}, "electron_density_of_states_mass_mₑ": 0.79, "effective_density_of_conduction_states_at_300_K_per_cm3": 1.8e+19, "conduction_bottom_at": "near k = (0, 0, 0.2)", "distance_to_the_next_conduction_band_eV": 0.0, "hole_mass_mₑ": 0.95, "hole_masses_by_direction_mₑ": {"along a": 0.63, "along b": 0.63, "normal to the ab plane": "over 50"}, "hole_density_of_states_mass_mₑ": 2.3, "effective_density_of_valence_states_at_300_K_per_cm3": 8.8e+19, "valence_top_at": "near k = (0, 0, 0.2)", "distance_to_the_next_valence_band_eV": 0.0}, "structure": {"cell": {"a": 11.857, "b": 11.857, "c": 17.959, "beta": 99.49}, "sites": [["Cs", "8f", 0.0375, 0.1872, 0.4001], ["Cs", "8f", 0.2143, 0.4374, 0.1067], ["Ga", "8f", 0.1038, 0.1887, 0.6703], ["Ga", "8f", 0.1438, 0.4365, 0.8291], ["Te", "4e", 0, 0.4259, 0.25], ["Te", "4e", 0, 0.9485, 0.25], ["Te", "8f", 0.0433, 0.313, 0.9213], ["Te", "8f", 0.2077, 0.0622, 0.5802], ["Te", "8f", 0.2388, 0.1875, 0.2503]], "relaxed_in": "r²SCAN+rVV10", "starting_structure": "a measured one from the Crystallography Open Database"}, "ground_state": {"method": "r²SCAN+rVV10", "program": "dft", "energy_above_hull_meV_per_atom": 0, "magnetic_order": "none"}, "notes_on_the_results": {"notes": ["Holes, whose edge lies at a point near k = (0, 0, 0.2): 0.63 mₑ along a, 0.63 along b and 290 normal to the ab plane, with a harmonic mean of 0.95. Their density-of-states mass, with all bands and valleys, is 2.30 mₑ. Two bands meet at the edge, to within 5 meV.", "With spin–orbit coupling the valence top is at Γ, so the holes' masses may differ from these.", "The remaining notes are on the crystal's structure and ground state.", "Only estimates put some other structures of this formula higher, so one may still be lower. They rest partly on a stored DFT result in the DFT code's r²SCAN, shifted by a fit to the scale of the DFT code's r²SCAN+rVV10, and partly on a structure that a learned potential relaxed, and DFT didn't.", "The ground state's band edges weren't searched for again with spin–orbit coupling, so its gap with that may be too wide."]}, "run_times": {"this_property": ["r²SCAN+rVV10 single point with band energies, 7 runs (32 atoms, 9 k-points): from 13 s (bands at 2 k-points) to 3.0 min (bands at 320 k-points) on 16 vCPUs (AMD EPYC), summing to 12 min.", "BoltzTraP2, band interpolation and Boltzmann transport (32 atoms, 16 bands, 616 irreducible k-points): 10 s on 4 vCPUs (AMD EPYC).", "Together these used 3.2 vCPU-hours."]}}